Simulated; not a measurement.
{"formula": "Rb4La3YS8", "space_group": "R-3m", "property": "lattice thermal conductivity", "of": {"temperature_K": 300}, "method": {"name": "the phonons' Boltzmann equation with three-phonon, four-phonon and isotope scattering, and wave-like tunnelling between branches, on forces from r²SCAN+rVV10", "program": "The DFT code, phono3py 4.13 and FourPhonon 1.3, with our own scripts for the force constants", "known_error": "In our test of r²SCAN near 300 K on 44 crystals that are bonded in three dimensions, it lay typically 13% above single crystals' measured values and 50% above polycrystals', and one in ten was off by a factor of 2."}, "notes": ["La and Y are ordered here on sites with like surroundings, over which a real sample may mix them at random. The conductivity is the ordered model's. Scattering by disorder is left out, so the disordered alloy's may be several times lower, above all where it mixes unlike masses.", "The conductivity is a mean over directions, for the perfect lattice as it is at 0 K, whether or not that survives to this temperature.", "The force constants were fitted to the forces in 84 randomly displaced supercells, with Born charges found by perturbation theory with r²SCAN.", "The strongest bonds set the cubic forces' share, which says little of a loosely held atom.", "The carriers' medians are weighted by the heat that each mode carries, and that of the free path needn't be the product of the other two. These medians follow whichever modes still carry the heat, so more scattering can raise them.", "Branches are counted from the lowest at each wavevector.", "The phonons' mesh has 441 wavevectors, and a listed mode's share of the heat is that of all its equivalent wavevectors together. The modes nearest Γ also stand for the longer waves that the mesh misses, so their shares, and those of the lowest frequencies, depend on the mesh.", "Tunnelling between branches is in the conductivity, and is left out of the shares of the heat and of the medians.", "This cell is nearly made up of copies of a smaller one, whose branches it folds together, so tunnelling's share isn't settled. In our test, on structures that a learned potential relaxed and with its forces, practically pure MgO, Si and AlN in cells of 16 to 64 atoms got 11 to 25% less conductivity than in their own cells, and up to 22% of it counted as tunnelling, against under 1%.", "An element's sites are numbered in the order in which the structure lists them.", "Wavevectors q are in the reciprocal axes of the conventional cell.", "The remaining notes are on the crystal's structure and ground state.", "The gap in r²SCAN+rVV10 is typically 20 to 30% too narrow, by our tests."], "values": {"conductivity_W_per_m_K": 2.8, "conductivity_by_axis_W_per_m_K": {"a": 3.0, "b": 3.0, "c": 2.3}, "isotopically_pure_conductivity_W_per_m_K": 2.8, "conductivity_in_100_nm_grains_W_per_m_K": 1.9, "conductivity_by_axis_within_one_100_nm_grain_W_per_m_K": {"a": 2.1, "b": 2.1, "c": 1.4}, "frequency_below_which_heat_is_carried_in_100_nm_grains_cm-1": {"50%": 51, "90%": 107}, "percent_of_heat_by_the_lowest_three_branches_in_100_nm_grains": 64, "lattice_thermal_diffusivity_mm2_per_s": 2.1, "isochoric_heat_capacity_MJ_per_m3_K": 1.33, "heat_carriers": {"median_free_path_nm": 34, "median_speed_km_per_s": 2.2, "median_lifetime_ps": 14, "percent_of_heat_capacity_that_carries_half_the_heat": 1.3}, "frequency_below_which_heat_is_carried_cm-1": {"50%": 44, "90%": 95}, "percent_of_heat_by_frequency_cm-1": {"0 to 20": 12, "20 to 40": 35, "40 to 60": 27, "60 to 80": 12, "80 to 100": 5, "100 to 120": 3, "over 120": 5}, "percent_of_heat_by_branch": {"1": 27, "2": 22, "3": 25, "4": 3, "5": 2, "6": 1, "7 to 48": 20}, "modes_that_carry_the_most_heat": [{"branch": 3, "at": "q = (1/7, 0, 0)", "equivalent_wavevectors": 6, "frequency_cm-1": 30, "speed_km_per_s": 4.6, "lifetime_ps": 26, "percent_of_heat": 5.0}, {"branch": 1, "at": "q = (0, 1/7, 1/3)", "equivalent_wavevectors": 6, "frequency_cm-1": 18, "speed_km_per_s": 2.2, "lifetime_ps": 130, "percent_of_heat": 4.5}, {"branch": 2, "at": "q = (0, 1/7, 1/3)", "equivalent_wavevectors": 6, "frequency_cm-1": 19, "speed_km_per_s": 2.3, "lifetime_ps": 110, "percent_of_heat": 4.1}, {"branch": 3, "at": "q = (1/7, 0, 1/3)", "equivalent_wavevectors": 6, "frequency_cm-1": 34, "speed_km_per_s": 4.0, "lifetime_ps": 30, "percent_of_heat": 3.5}, {"branch": 1, "at": "q = (1/7, 0, 2/3)", "equivalent_wavevectors": 6, "frequency_cm-1": 27, "speed_km_per_s": 2.3, "lifetime_ps": 100, "percent_of_heat": 3.2}, {"branch": 3, "at": "q = (0, 0, 1/3)", "equivalent_wavevectors": 2, "frequency_cm-1": 20, "speed_km_per_s": 4.1, "lifetime_ps": 82, "percent_of_heat": 3.1}, {"branch": 2, "at": "q = (1/7, 0, 0)", "equivalent_wavevectors": 6, "frequency_cm-1": 18, "speed_km_per_s": 2.8, "lifetime_ps": 32, "percent_of_heat": 2.2}, {"branch": 3, "at": "q = (1/7, 1/7, 1/3)", "equivalent_wavevectors": 12, "frequency_cm-1": 54, "speed_km_per_s": 3.9, "lifetime_ps": 9.8, "percent_of_heat": 1.8}], "heat_capacity_weighted_anharmonic_linewidth_percent_of_frequency": 2.0, "cubic_forces_at_classical_thermal_displacements_percent_of_harmonic": 19, "four_phonon_percent_of_heat_carrying_phonons_scattering": 7, "tunnelling_percent_of_conductivity": null}, "structure": {"cell": {"a": 8.466, "c": 22.824}, "sites": [["Rb", "3a", 0, 0, 0], ["Rb", "9e", 0.5, 0, 0], ["La", "9d", 0.5, 0, 0.5], ["Y", "3b", 0, 0, 0.5], ["S", "6c", 0, 0, 0.2342], ["S", "18h", 0.1611, 0.8389, 0.566]], "relaxed_in": "r²SCAN+rVV10", "starting_structure": "a calculated one from the Alexandria database"}, "ground_state": {"method": "r²SCAN+rVV10", "program": "dft", "energy_above_hull_meV_per_atom": 8, "magnetic_order": "none"}, "notes_on_the_results": {"notes": ["The conductivity would be 8% higher without four-phonon scattering, and 1% lower in the relaxation-time approximation.", "Our own correction for the longest sound waves, which phono3py's mesh samples poorly, gives 11% of the conductivity.", "The grains' walls are taken to scatter every phonon. The conductivity in grains includes 0.19 W/(m K) of tunnelling, which was calculated again with the walls' scattering added to the modes' widths. The values by axis within one grain include tunnelling.", "Tunnelling isn't calculated again for the mean values without four-phonon scattering and with one isotope of each element, but is held at 0.19 W/(m K).", "By the fitted force constants, the lowest optical mode at Γ is 61 cm⁻¹, moving the atoms mostly perpendicular to c, with 89% of its kinetic energy on Rb (61% on Rb1 and 28% on Rb2); and the lowest mode of the waves that double the cell, at q = (0, 0, 3/2), is 43 cm⁻¹, moving the atoms mostly perpendicular to c, with 62% of its kinetic energy on La, 25% on S (19% on S2) and 13% on Y. A mode can be low because its atoms are heavy, so these shares needn't show which atom is held most loosely.", "A separate calculation of its harmonic spectrum, by frozen waves, found no imaginary mode at its own wavevectors."]}, "run_times": {"this_property": ["Drawing of randomly displaced supercells: 1 s on 4 vCPUs (AMD EPYC).", "r²SCAN+rVV10 single point, 88 runs: from 10 s (48 atoms, 4 k-points) to 83 s (80 atoms, 2×2×2 k-mesh) on 16 vCPUs (Intel Xeon), summing to 48 min.", "r²SCAN DFPT permittivity and Born charges with their ground state (16 atoms, 50 k-points, further k-points of its own for the field's response): 35 s on 16 vCPUs (Intel Xeon).", "phono3py and FourPhonon, phonon Boltzmann transport with three-phonon scattering and randomly sampled four-phonon processes, after a fit of force constants to given forces (16 atoms, 441 three-phonon q-points): 2.6 min on 16 vCPUs (AMD EPYC).", "Together these used 14 vCPU-hours."]}}